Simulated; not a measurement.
{"title": "Diffusion of Au through NiSi, by Si vacancies", "series": ["Au in silicides, on a non-metal's site", "Guests in NiSi, on the Si site"], "method": "Plane-wave PAW DFT in our DFT code, in a neutral periodic cell of the ideal crystal, of fixed size, at 0 K, with no zero-point energy or spin–orbit coupling. The learned potential PET-MAD-S 1.6 proposed starting structures, and gives none of the values. r²SCAN relaxed them with quicker settings: a 2×2×2 k-mesh, a smearing of 0.2 eV, coarser grids, larger cores for a host's late metals, and plane waves that fade out around 390 eV. r²SCAN's energies are single points at those structures, on a 6×6×6 mesh (interpolated from a coarser one) with that cutoff at 510 eV and a search for lower electronic and magnetic states, and are extrapolated from a smearing of 0.1 eV to none. PBEsol, RPBE and optB86b-vdW gave single points on the coarse mesh, with spin only where r²SCAN has moments and with those structures stretched to each one's own lattice, and take r²SCAN's correction for the mesh.", "search": "The potential found 30 forms and tried 143 paths between them. r²SCAN then made 16 relaxations, screened the saddles that could matter by single points, and made 15 climbing-image elastic bands, from bent starts. No saddle's vibrations were calculated. The search allows one vacancy, within 4.8 Å of the guest, and at most one host atom on a wrong site, so it leaves out clusters of vacancies. This is diffusion through the perfect lattice, while in a real film grain boundaries are often much faster.", "definitions": "The migration barrier is the highest saddle of the lowest path found on which the guest can travel without end, over the defect's lowest form. The pair has to travel as a whole, so the vacancy must also get round the guest, or leave it and come back. A binding energy is positive where the two attract. The activation energies are the highest saddle over the lone guest on its site, with and without the cost of making the vacancy, and hold at low temperature while few guests are paired. But where a vacancy costs less than the binding energy, most guests on these sites are paired in equilibrium, so the one with equilibrium vacancies counts from the pair, and equals the migration barrier. Clusters aren't allowed for. A guest that prefers another sort of site has to pay that difference too. A removed host atom goes to a reservoir at either of two limits. Each is where the host meets that pure element (face-centred cubic Ni; diamond-cubic Si) or, if that comes first, where the other element's vacancies cost nothing. Each method has its own limits, which are named as in r²SCAN. These are outer bounds, which ignore antisites, the host's other compounds and any that the guest would form. A relaxation volume is by how much the defect would swell the crystal at a fixed shape (which the bulk modulus also assumes), and directions are on the conventional cell's three axes.", "known_errors": "Against measurements, the main method's activation energies with equilibrium vacancies, taken at a pure element's chemical potential or midway between the two and not at these records' narrower limits, were 51% off on average (2.25 eV, and at worst 101% too high, for Mo in MoSi₂) for 10 cases in TiC, ZrC, NbC, NiAl, MoSi₂, TiSi₂, CoSi₂ and TiN, and 9 were too high. That misses our mark for the values. The other functionals erred alike. The cell's size and the search's limits explain a part. The rest, which wasn't tested, is probably that real samples are off stoichiometry, and diffuse by clusters of defects or along boundaries. So diffusion in a real film may be many decades faster. The barrier wasn't checked apart from the other terms. In tests, a final mesh 1.6 times as dense moved 9 barriers by 0.01 eV on average (0.4% of their size, and 0.03 eV at most), and 21 vacancies' formation energies by 0.03 eV on average (1.4% of their size, and 0.13 eV at most). Cells of twice the size moved 14 barriers by 0.09 eV on average (3.0% of their size, and 0.39 eV at most), and 12 vacancies' formation energies by 0.07 eV on average (2.3% of their size, and 0.29 eV at most). VASP in our DFT code's place moved 7 barriers by 0.01 eV on average (0.3% of their size, and 0.02 eV at most), and 4 vacancies' formation energies by 0.01 eV on average (0.3% of their size, and 0.02 eV at most). The search can miss a lower path or form. Of 53 routes that a test searched again, twice as hard and with other potentials, 4 ended with a saddle or a resting form over 0.1 eV lower, and 2 with one that much higher, by up to 23% of the barrier. Binding energies are less sure in proportion. The denser mesh moved 7 of them by 0.03 eV on average (9% of their size, and 0.06 eV at most), and the larger cells moved 10 by 0.04 eV (10%, and 0.14 eV at most).", "host": {"name": "NiSi", "structure": "MnP type", "space_group": "Pnma (62)", "r²SCAN lattice constants, Å": [5.113, 3.343, 5.57], "r²SCAN bulk modulus, GPa": 182, "supercell": "96 sites, at least 11.14 Å from their images", "formation energy, eV per atom": {"r²SCAN": -0.47, "PBEsol": -0.59, "RPBE": -0.46, "optB86b-vdW": -0.49}, "r²SCAN mean Bader charges, e": {"Ni": -0.53, "Si": 0.53}, "r²SCAN chemical potentials, in eV from the pure elements'": {"Ni-rich": {"Ni": 0.0, "Si": -0.95}, "Si-rich": {"Ni": -0.95, "Si": 0.0}}}, "values": {"migration barrier, eV": {"r²SCAN": 1.3, "PBEsol": 1.35, "RPBE": 1.23, "optB86b-vdW": 1.31}, "vacancy's formation energy, eV": {"against pure Si": {"r²SCAN": 1.65, "PBEsol": 2.08, "RPBE": 1.49, "optB86b-vdW": 1.74}, "Ni-rich": {"r²SCAN": 0.7, "PBEsol": 0.9, "RPBE": 0.56, "optB86b-vdW": 0.76}, "Si-rich": {"r²SCAN": 1.65, "PBEsol": 2.08, "RPBE": 1.49, "optB86b-vdW": 1.74}}, "activation energy with equilibrium vacancies, eV": {"Ni-rich": {"r²SCAN": 2.1, "PBEsol": 2.27, "RPBE": 1.9, "optB86b-vdW": 2.15}, "Si-rich": {"r²SCAN": 3.05, "PBEsol": 3.45, "RPBE": 2.83, "optB86b-vdW": 3.13}}, "binding energy of the lowest pair, eV": {"r²SCAN": -0.1, "PBEsol": -0.02, "RPBE": -0.12, "optB86b-vdW": -0.08}, "activation energy at a fixed concentration of vacancies, eV": {"r²SCAN": 1.4, "PBEsol": 1.37, "RPBE": 1.34, "optB86b-vdW": 1.39}, "r²SCAN binding energy of a pair 4.6 Å apart, eV": -0.1, "the path's highest hop that moves the guest": {"in which": "the guest moves 2.15 Å", "its top over the lowest pair, eV": {"r²SCAN": 0.26, "PBEsol": 0.39, "RPBE": 0.23, "optB86b-vdW": 0.36}}, "directions": "That barrier is for travel along [0 1 0] or any equivalent. A vacancy that goes further than 4.8 Å from the guest wasn't tried, and might open more directions at that barrier.", "migration barrier in all three dimensions (an upper bound), eV": {"r²SCAN": 1.5, "PBEsol": 1.61, "RPBE": 1.39, "optB86b-vdW": 1.52}, "agreement": "r²SCAN, PBEsol, RPBE and optB86b-vdW put the migration barrier from 1.23 to 1.35 eV, a spread of 9% of r²SCAN's value."}, "rates": {"about": "Each is log₁₀ of a rate in s⁻¹, as ν exp(−E/kT) with that functional's energy. ν is 4.8 THz, the frequency in a sine-shaped well of the limiting hop's r²SCAN height, length and mass. That leaves out the entropy and the number of equivalent hops, which can add two or more decades, and an error of 0.1 eV is 0.75 decades at 400 °C.", "one pair's passages over the highest saddle": {"100 °C": {"r²SCAN": -4.8, "PBEsol": -5.5, "RPBE": -3.9, "optB86b-vdW": -4.9}, "400 °C": {"r²SCAN": 3.0, "PBEsol": 2.6, "RPBE": 3.5, "optB86b-vdW": 2.9}, "800 °C": {"r²SCAN": 6.6, "PBEsol": 6.4, "RPBE": 6.9, "optB86b-vdW": 6.6}}}, "the lowest form, in r²SCAN": {"form": "The guest is on a site of Si, 0.21 Å from its centre. Empty site: Si (4.4 Å from the guest).", "guest's nearest atoms' distances, Å": {"Ni": [2.52, 2.53, 2.53, 2.58, 2.61, 2.61], "Si": [2.58, 2.67, 2.98, 3.0, 3.08, 3.17, 3.26]}, "guest's Bader charge, e": -0.49, "guest's Bader volume, Å³": 17.8, "guest's moment, μB": 0.0, "relaxation volume, Å³": -0.8, "atoms around the guest (x y z from it, Å)": "Ni -1.76 -1.75 -0.44; Ni 1.04 1.95 -1.22; Ni -1.78 0.11 1.79; Si 1.82 -1.54 0.99; Ni -1.69 1.90 -0.45; Ni 0.91 0.09 2.44; Ni 1.25 -1.86 -1.33; Si 1.74 1.74 1.04; Si -2.51 0.08 -1.60; Si 2.51 0.09 -1.65; Si -0.68 -1.63 -2.53; Si 0.02 -3.17 0.09; Si -0.73 1.82 -2.60; Ni 0.87 0.12 -3.21; Si -0.73 -1.54 2.97; Si -0.02 3.45 0.16"}, "the highest saddle, in r²SCAN": {"on a hop in which": "an atom of Si moves 3.02 Å", "that atom's nearest atoms' distances, Å": {"Ni": [2.12, 2.12, 2.53], "Au": [2.43], "Si": [2.56]}, "guest's nearest atoms' distances, Å": {"Si": [2.43, 2.61, 2.98, 3.13], "Ni": [2.5, 2.51, 2.53, 2.56, 2.59, 2.6]}, "guest's Bader charge, e": -0.61, "guest's Bader volume, Å³": 18.4, "guest's moment, μB": 0.0, "relaxation volume, Å³": 4.4, "atoms around the guest (x y z from it, Å)": "Si 0.69 -1.55 1.74; Ni 0.91 -1.84 -1.43; Ni -1.83 -0.04 1.71; Ni 0.97 1.89 -1.39; Ni -1.73 -1.79 -0.61; Ni -1.74 1.82 -0.61; Ni 0.85 0.45 2.41; Si 1.76 1.73 0.84; Si 2.38 -0.02 -1.79; Si -2.58 0.02 -1.77; Si -0.04 -3.32 0.04; Si -0.11 3.34 0.04; Si -0.82 -1.68 -2.79; Si -0.80 1.75 -2.76; Si -0.92 1.72 2.89; Ni 0.79 0.03 -3.40"}, "path": {"about": "Energies here are r²SCAN's with the quicker settings, over form A, which is the lowest with the final ones. These hops can be repeated without end, and each round advances the guest by 1.67 Å along [0 1 0] on average.", "forms": {"A": {"energy, eV": 0.0, "form": "The guest is on a site of Si, 0.21 Å from its centre. Empty site: Si (4.4 Å from the guest)."}, "B": {"energy, eV": 0.05, "form": "The guest is on a site of Si, 0.26 Å from its centre. Empty site: Si (2.4 Å from the guest)."}, "C": {"energy, eV": 0.12, "form": "The guest is on a site of Si, 0.05 Å from its centre. Empty site: Si (3.3 Å from the guest)."}, "D": {"energy, eV": 0.21, "form": "The guest is on a site of Si, 0.09 Å from its centre. Empty site: Si (4.5 Å from the guest)."}}, "hops": [{"from": "B", "to": "C", "in which": "an atom of Si moves 3.02 Å", "top, eV": 1.29}, {"from": "C", "to": "D", "in which": "an atom of Si moves 2.53 Å", "top, eV": 1.22}, {"from": "D", "to": "C", "in which": "an atom of Si moves 2.53 Å", "top, eV": 1.22}, {"from": "C", "to": "B", "in which": "an atom of Si moves 3.02 Å", "top, eV": 1.29}, {"from": "B", "to": "B", "in which": "the guest moves 2.15 Å", "top, eV": 0.26}]}, "run_times": ["r²SCAN relaxation of the perfect supercell, in our DFT code (96 atoms): 26 s on 16 vCPUs (AMD EPYC).", "r²SCAN single points at the full cutoff, on the fine mesh with a search for lower electronic states, and on the coarse mesh, in our DFT code, 12 runs (95 to 96 atoms): 748 to 1,339 s each on 16 vCPUs (AMD EPYC, Intel Xeon).", "single points in PBEsol, RPBE, optB86b-vdW, in our DFT code, 4 runs (95 to 96 atoms): 66 to 1,187 s each on 8 vCPUs (AMD EPYC).", "relaxations of a reference crystal or molecule in each functional, in our DFT code, 8 runs (1 to 8 atoms): 6 to 66 s each on 8 vCPUs (AMD EPYC).", "a search for forms and paths with the learned potential PET-MAD-S 1.6, which only proposes structures (95 atoms): 1,812 s on 8 vCPUs (AMD EPYC).", "a stretch of the search for the lowest path, which is many r²SCAN relaxations and elastic bands, in our DFT code, 2 runs (95 atoms): 149 to 2,809 s each on 16 vCPUs (AMD EPYC).", "a search for single sites' forms with the learned potential PET-MAD-S 1.6, which only proposes structures, 2 runs (95 to 96 atoms): 115 to 268 s each on 4 vCPUs (AMD EPYC, Intel Xeon).", "r²SCAN relaxations of one site, in our DFT code, 2 runs (95 to 96 atoms): 48 to 129 s each on 8 vCPUs (AMD EPYC)."]}